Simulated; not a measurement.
{"material": "Al(111) on Zr-ended SrZrO₃(101) (orthorhombic perovskite structure)", "family": "metal films on ceramics with which they would react", "design": {"metal": "Al(111)", "substrate": "SrZrO3(101):Zr"}, "interface": "Al(111) on Zr-ended SrZrO₃(101) (orthorhombic perovskite structure)", "metal_structure": "fcc", "model": "A clean film on a clean face, at 0 K. It is strained to a common cell with at least six of its atoms to a layer, and never to a smaller one or a multiple of that, even where the two lattices match, so it usually meets the face at many different sites. The work of adhesion is the work to part them, or twice the metal's surface energy if that is less. The contact angle follows from it by the Young–Dupré equation.", "method": "r²SCAN+rVV10 with PAW at 450 eV, in the DFT code. The learned potential PET-MAD searched for the face's reconstruction and the film's placing, and DFT relaxed the lowest that it found, with the ceramic's lower half held and the film's outer layers rigid. There is no dipole correction. Each material's crystal and surface energy, and an insulator's band edges, were calculated once beforehand, and aren't among this design's timed runs.", "check_against_measurements": {"summary": "This method failed its check. On 45 pairs that would react, changes in the work of adhesion were 1.3 J/m² from those of liquid drops, mostly read at second hand, where 0.45 was allowed and predicting none gives 0.94. Under half of the large changes had the right sign. The drops' works were divided by 0.78, for temperature. A real drop lies on the products of its reaction, while this film lies on the unreacted crystal. The angle was not scored, and the height and any barrier are unchecked.", "properties": {}}, "warnings": ["This face's ending names its highest atoms, or an ionic crystal's highest cation, which needn't make up its whole outer plane.", "To fit the cell, the film is strained by over 7% in one direction, far more than a thick film would hold. The work to part is that strained film's, while the metal's surface energy, which sets the contact angle and caps the work of adhesion, is the unstrained one."], "work_of_adhesion_J_per_m2": 1.21, "work_to_part_J_per_m2": 1.21, "work_to_part_before_sides_relax_J_per_m2": 1.93, "work_to_part_by_PET_MAD_J_per_m2": 0.95, "given_back_as_sides_relax_J_per_m2": {"film": 0.21, "ceramic": 0.51}, "contact_angle_degrees": 80, "metal_surface_energy_J_per_m2": 1.03, "ceramic_surface_energy_mean_of_both_faces_J_per_m2": 1.44, "first_layer_above_highest_ceramic_atom_angstrom": 2.3, "first_layer_to_nearest_ceramic_atom": {"Al–Sr": {"least_angstrom": 4.07, "mean_angstrom": 5.06, "film_atoms": 20, "film_atoms_near_the_least": 4, "near_means_within_angstrom": 0.35}, "Al–O": {"least_angstrom": 1.82, "mean_angstrom": 3.01, "film_atoms": 20, "film_atoms_near_the_least": 6, "near_means_within_angstrom": 0.35}, "Al–Zr": {"least_angstrom": 3.02, "mean_angstrom": 3.32, "film_atoms": 20, "film_atoms_near_the_least": 14, "near_means_within_angstrom": 0.35}}, "in_the_top_angstrom_of_a_cell_of_the_bare_face": "8 O and 4 Zr", "area_angstrom2": 134.3, "film_principal_strains": [0.06, -0.0806], "angle_as_laid_between_film_shortest_in_plane_bond_and_face_shortest_repeat_degrees": 8.1, "k_mesh": [2, 2, 1], "electron_barrier_with_HSE06_edges_eV": 1.37, "ceramic_HSE06_gap_on_its_mesh_eV": 5.34, "barrier_range_over_the_middle_atoms_eV": 0.74, "barrier_definition": "The bulk's HSE06 conduction edge, lined up on the electrostatic potential at the slab's middle atoms, less the slab's r²SCAN+rVV10 Fermi level. The range is the span of those atoms' line-ups. That span is between single sites of a thin, relaxed slab, and isn't the mean's error. In 173 test designs the innermost atoms alone moved the mean by at most about 0.25 eV.", "bulk_HSE06_and_r2SCAN_edges_seconds_on_16_CPUs": 61, "crystals": ["SrZrO₃ is indexed in Pnma, with a = 5.824 Å, b = 8.187 Å, c = 5.776 Å, as DFT relaxed it. It started from the Crystallography Open Database's entry 1528398, which PET-MAD relaxed first."], "structure_relaxed_by_PET_MAD": {"cell_angstrom": [[-8.203, 8.187, 0.0], [-8.203, -8.187, 0.0], [0.0, 0.0, 27.076]], "elements": ["Sr", "Sr", "Sr", "Sr", "O", "O", "O", "O", "O", "O", "O", "O", "Sr", "Sr", "Sr", "Sr", "O", "O", "O", "O", "O", "O", "O", "O", "Zr", "Zr", "Zr", "Zr", "Zr", "Zr", "Zr", "Zr", "O", "O", "O", "O", "O", "O", "O", "O", "Sr", "Sr", "Sr", "Sr", "O", "O", "O", "O", "O", "O", "O", "O", "Sr", "Sr", "Sr", "Sr", "O", "O", "O", "O", "O", "O", "O", "O", "Zr", "Zr", "Zr", "Zr", "Zr", "Zr", "Zr", "Zr", "O", "O", "O", "O", "O", "O", "O", "O", "Al", "Al", "Al", "Al", "Al", "Al", "Al", "Al", "Al", "Al", "Al", "Al", "Al", "Al", "Al", "Al", "Al", "Al", "Al", "Al", "Al", "Al", "Al", "Al", "Al", "Al", "Al", "Al", "Al", "Al", "Al", "Al", "Al", "Al", "Al", "Al", "Al", "Al", "Al", "Al", "Al", "Al", "Al", "Al", "Al", "Al", "Al", "Al", "Al", "Al", "Al", "Al", "Al", "Al", "Al", "Al", "Al", "Al", "Al", "Al", "Al", "Al", "Al", "Al", "Al", "Al", "Al", "Al", "Al", "Al", "Al", "Al", "Al", "Al", "Al", "Al", "Al", "Al", "Al", "Al"], "positions_angstrom": [[-10.205, -2.046, 5.512], [-10.205, 6.142, 5.512], [-6.499, 6.141, 5.531], [-6.499, -2.046, 5.531], [-3.818, 3.743, 5.502], [-12.02, 3.743, 5.502], [-3.817, 0.35, 5.502], [-12.02, 0.35, 5.502], [-8.404, -3.688, 5.5], [-8.404, 4.5, 5.5], [-8.404, -0.404, 5.501], [-8.404, 7.784, 5.501], [-5.771, 2.047, 5.718], [-13.973, 2.047, 5.718], [-10.179, -6.14, 5.717], [-10.179, 2.047, 5.717], [-7.9, 2.047, 7.051], [-7.9, -6.14, 7.051], [-6.089, 4.44, 7.231], [-6.089, -3.747, 7.231], [-14.292, -0.345, 7.231], [-6.089, -0.345, 7.231], [-11.822, -2.046, 7.321], [-3.619, -2.046, 7.321], [-8.147, 0.014, 7.489], [-16.35, 0.014, 7.489], [-8.147, 4.08, 7.488], [-8.147, -4.107, 7.488], [-4.026, -0.005, 7.489], [-12.229, -0.005, 7.489], [-12.229, -4.088, 7.489], [-12.229, 4.1, 7.489], [-4.418, 2.047, 7.766], [-12.62, 2.047, 7.766], [-10.184, -4.418, 7.832], [-10.184, 3.769, 7.832], [-1.981, 0.325, 7.832], [-10.184, 0.325, 7.832], [-8.363, -2.047, 7.92], [-8.363, 6.141, 7.92], [-6.164, 6.16, 9.48], [-6.143, -2.07, 9.482], [-10.29, -2.021, 9.524], [-2.066, -2.06, 9.51], [-7.837, 3.75, 9.642], [-7.902, -4.516, 9.584], [-7.799, 0.354, 9.629], [-16.132, 0.412, 9.611], [-12.579, -3.769, 9.647], [-4.249, -3.723, 9.612], [-12.467, -0.379, 9.609], [-4.364, -0.33, 9.622], [-10.003, -6.149, 9.702], [-10.024, 2.054, 9.739], [-5.982, 2.063, 9.832], [-14.201, 2.029, 9.722], [-3.836, 2.04, 11.19], [-12.052, 2.056, 11.184], [-10.15, -3.915, 11.137], [-10.209, 4.299, 11.281], [-10.155, -0.107, 11.174], [-1.989, -0.24, 11.211], [-7.976, 6.169, 11.175], [-7.934, -2.057, 11.199], [-3.927, 0.006, 11.56], [-12.222, 0.049, 11.581], [-8.179, -0.09, 11.597], [-16.277, -0.033, 11.621], [-8.207, 4.208, 11.599], [-8.08, -4.059, 11.574], [-12.08, -4.129, 11.579], [-12.266, 4.059, 11.59], [-8.697, -6.14, 11.999], [-8.393, 2.073, 11.966], [-6.068, 3.938, 11.984], [-6.106, -4.444, 11.577], [-6.06, 0.473, 11.938], [-14.283, 0.229, 11.614], [-12.235, -2.033, 12.062], [-4.582, -2.037, 11.971], [-13.038, 3.501, 14.67], [-10.078, -0.187, 14.487], [-10.614, 2.669, 14.763], [-10.947, 5.583, 14.796], [-7.648, -1.302, 14.573], [-8.37, 1.962, 13.796], [-8.468, 4.643, 14.704], [-8.97, 7.625, 14.641], [-5.112, -2.082, 13.736], [-5.94, 0.598, 13.763], [-5.968, 4.113, 13.807], [-6.467, 6.693, 14.722], [-15.124, 1.428, 14.82], [-3.374, 0.23, 14.65], [-3.578, 3.056, 14.602], [-12.171, -2.038, 13.908], [-12.631, 0.618, 14.698], [-9.306, -6.103, 13.735], [-9.837, -3.144, 14.557], [-7.369, -4.037, 14.679], [-13.534, 1.947, 17.023], [-10.676, -1.748, 16.901], [-11.072, 1.058, 16.946], [-11.442, 3.951, 17.0], [-8.223, -2.625, 16.932], [-8.593, 0.286, 16.856], [-8.889, 3.061, 16.967], [-9.436, 6.039, 17.016], [-5.713, -3.315, 16.93], [-6.154, -0.465, 16.819], [-6.547, 2.344, 15.832], [-6.984, 5.132, 16.949], [-7.448, 8.037, 16.992], [-3.723, -1.305, 16.981], [-4.248, 1.568, 16.925], [-4.539, 4.39, 16.908], [-13.144, -0.95, 16.955], [-1.708, 0.789, 16.916], [-10.277, -4.611, 16.886], [-7.827, -5.444, 17.028], [-14.06, 0.39, 19.273], [-11.189, -3.294, 19.273], [-11.599, -0.428, 19.273], [-12.01, 2.437, 19.273], [-8.728, -4.113, 19.273], [-9.139, -1.247, 19.273], [-9.549, 1.619, 19.273], [-9.959, 4.484, 19.273], [-6.268, -4.931, 19.273], [-6.678, -2.066, 19.273], [-7.088, 0.8, 19.273], [-7.498, 3.665, 19.273], [-7.908, 6.531, 19.273], [-4.217, -2.884, 19.273], [-4.627, -0.019, 19.273], [-5.037, 2.847, 19.273], [-5.447, 5.712, 19.273], [-2.166, -0.838, 19.273], [-2.576, 2.028, 19.273], [-0.116, 1.209, 19.273], [-12.967, 3.666, 21.576], [-10.096, -0.019, 21.576], [-10.506, 2.847, 21.576], [-10.916, 5.712, 21.576], [-7.635, -0.838, 21.576], [-8.045, 2.028, 21.576], [-8.455, 4.894, 21.576], [-8.865, 7.759, 21.576], [-5.174, -1.656, 21.576], [-5.584, 1.209, 21.576], [-5.994, 4.075, 21.576], [-6.404, 6.94, 21.576], [-15.017, 1.619, 21.576], [-3.123, 0.39, 21.576], [-3.533, 3.256, 21.576], [-12.146, -2.066, 21.576], [-12.556, 0.8, 21.576], [-9.275, -5.75, 21.576], [-9.686, -2.884, 21.576], [-7.225, -3.703, 21.576]]}, "structure_relaxed_by_DFT": {"cell_angstrom": [[-8.203, 8.187, 0.0], [-8.203, -8.187, 0.0], [0.0, 0.0, 27.076]], "elements": ["Sr", "Sr", "Sr", "Sr", "O", "O", "O", "O", "O", "O", "O", "O", "Sr", "Sr", "Sr", "Sr", "O", "O", "O", "O", "O", "O", "O", "O", "Zr", "Zr", "Zr", "Zr", "Zr", "Zr", "Zr", "Zr", "O", "O", "O", "O", "O", "O", "O", "O", "Sr", "Sr", "Sr", "Sr", "O", "O", "O", "O", "O", "O", "O", "O", "Sr", "Sr", "Sr", "Sr", "O", "O", "O", "O", "O", "O", "O", "O", "Zr", "Zr", "Zr", "Zr", "Zr", "Zr", "Zr", "Zr", "O", "O", "O", "O", "O", "O", "O", "O", "Al", "Al", "Al", "Al", "Al", "Al", "Al", "Al", "Al", "Al", "Al", "Al", "Al", "Al", "Al", "Al", "Al", "Al", "Al", "Al", "Al", "Al", "Al", "Al", "Al", "Al", "Al", "Al", "Al", "Al", "Al", "Al", "Al", "Al", "Al", "Al", "Al", "Al", "Al", "Al", "Al", "Al", "Al", "Al", "Al", "Al", "Al", "Al", "Al", "Al", "Al", "Al", "Al", "Al", "Al", "Al", "Al", "Al", "Al", "Al", "Al", "Al", "Al", "Al", "Al", "Al", "Al", "Al", "Al", "Al", "Al", "Al", "Al", "Al", "Al", "Al", "Al", "Al", "Al", "Al"], "positions_angstrom": [[-10.205, -2.046, 5.512], [-10.205, 6.142, 5.512], [-6.499, 6.141, 5.531], [-6.499, -2.046, 5.531], [-3.818, 3.743, 5.502], [-12.02, 3.743, 5.502], [-3.817, 0.35, 5.502], [-12.02, 0.35, 5.502], [-8.404, -3.688, 5.5], [-8.404, 4.5, 5.5], [-8.404, -0.404, 5.501], [-8.404, 7.784, 5.501], [-5.771, 2.047, 5.718], [-13.973, 2.047, 5.718], [-10.179, -6.14, 5.717], [-10.179, 2.047, 5.717], [-7.9, 2.047, 7.051], [-7.9, -6.14, 7.051], [-6.089, 4.44, 7.231], [-6.089, -3.747, 7.231], [-14.292, -0.345, 7.231], [-6.089, -0.345, 7.231], [-11.822, -2.046, 7.321], [-3.619, -2.046, 7.321], [-8.147, 0.014, 7.489], [-16.35, 0.014, 7.489], [-8.147, 4.08, 7.488], [-8.147, -4.107, 7.488], [-4.026, -0.005, 7.489], [-12.229, -0.005, 7.489], [-12.229, -4.088, 7.489], [-12.229, 4.1, 7.489], [-4.418, 2.047, 7.766], [-12.62, 2.047, 7.766], [-10.184, -4.418, 7.832], [-10.184, 3.769, 7.832], [-1.981, 0.325, 7.832], [-10.184, 0.325, 7.832], [-8.363, -2.047, 7.92], [-8.363, 6.141, 7.92], [-6.179, 6.166, 9.478], [-6.148, -2.078, 9.462], [-10.287, -2.015, 9.514], [-2.072, -2.06, 9.497], [-7.835, 3.737, 9.617], [-7.892, -4.521, 9.559], [-7.792, 0.362, 9.613], [-16.128, 0.423, 9.585], [-12.587, -3.752, 9.626], [-4.256, -3.712, 9.587], [-12.46, -0.407, 9.591], [-4.372, -0.337, 9.609], [-10.0, -6.152, 9.691], [-10.029, 2.059, 9.731], [-5.988, 2.069, 9.827], [-14.218, 2.024, 9.713], [-3.848, 2.043, 11.169], [-12.086, 2.046, 11.147], [-10.151, -3.937, 11.072], [-10.222, 4.262, 11.217], [-10.156, -0.081, 11.146], [-1.993, -0.208, 11.154], [-8.044, 6.169, 11.104], [-7.972, -2.053, 11.137], [-3.929, 0.004, 11.538], [-12.229, 0.04, 11.558], [-8.178, -0.088, 11.566], [-16.301, -0.043, 11.593], [-8.223, 4.214, 11.567], [-8.088, -4.053, 11.548], [-12.073, -4.126, 11.54], [-12.269, 4.044, 11.56], [-8.672, -6.134, 11.974], [-8.376, 2.08, 11.94], [-6.07, 3.984, 11.952], [-6.11, -4.417, 11.548], [-6.053, 0.454, 11.931], [-14.292, 0.166, 11.567], [-12.186, -2.035, 12.083], [-4.56, -2.037, 11.963], [-12.989, 3.494, 14.664], [-10.068, -0.159, 14.509], [-10.562, 2.652, 14.748], [-10.99, 5.568, 14.786], [-7.659, -1.299, 14.562], [-8.306, 1.985, 13.762], [-8.472, 4.675, 14.668], [-8.978, 7.642, 14.623], [-5.167, -2.118, 13.689], [-5.947, 0.606, 13.751], [-5.995, 4.122, 13.763], [-6.44, 6.738, 14.694], [-15.125, 1.434, 14.79], [-3.406, 0.176, 14.676], [-3.592, 3.021, 14.569], [-12.144, -2.064, 13.92], [-12.614, 0.623, 14.692], [-9.297, -6.06, 13.697], [-9.802, -3.176, 14.531], [-7.312, -4.024, 14.652], [-13.53, 1.964, 17.038], [-10.675, -1.735, 16.896], [-11.054, 1.082, 16.963], [-11.439, 3.959, 17.001], [-8.224, -2.615, 16.925], [-8.568, 0.303, 16.858], [-8.879, 3.069, 16.99], [-9.433, 6.052, 17.018], [-5.698, -3.261, 16.922], [-6.11, -0.404, 16.768], [-6.498, 2.397, 15.843], [-6.977, 5.138, 16.955], [-7.438, 8.045, 16.993], [-3.698, -1.291, 17.02], [-4.212, 1.612, 16.974], [-4.513, 4.449, 16.87], [-13.132, -0.934, 16.982], [-1.687, 0.818, 16.902], [-10.267, -4.6, 16.879], [-7.818, -5.424, 17.037], [-14.079, 0.38, 19.332], [-11.208, -3.304, 19.332], [-11.618, -0.439, 19.332], [-12.028, 2.427, 19.332], [-8.747, -4.123, 19.332], [-9.157, -1.258, 19.332], [-9.567, 1.608, 19.332], [-9.977, 4.474, 19.332], [-6.286, -4.942, 19.332], [-6.696, -2.076, 19.332], [-7.106, 0.789, 19.332], [-7.517, 3.655, 19.332], [-7.927, 6.52, 19.332], [-4.236, -2.895, 19.332], [-4.646, -0.03, 19.332], [-5.056, 2.836, 19.332], [-5.466, 5.702, 19.332], [-2.185, -0.848, 19.332], [-2.595, 2.017, 19.332], [-0.134, 1.199, 19.332], [-12.985, 3.655, 21.636], [-10.114, -0.03, 21.636], [-10.524, 2.836, 21.636], [-10.934, 5.702, 21.636], [-7.653, -0.848, 21.636], [-8.063, 2.017, 21.636], [-8.474, 4.883, 21.636], [-8.884, 7.749, 21.636], [-5.192, -1.667, 21.636], [-5.603, 1.199, 21.636], [-6.013, 4.064, 21.636], [-6.423, 6.93, 21.636], [-15.036, 1.608, 21.636], [-3.142, 0.38, 21.636], [-3.552, 3.246, 21.636], [-12.165, -2.076, 21.636], [-12.575, 0.789, 21.636], [-9.294, -5.761, 21.636], [-9.704, -2.895, 21.636], [-7.243, -3.714, 21.636]]}, "notes_on_the_results": {"warnings": ["By PET-MAD's energies of known phases, these two would react, by 0.17 eV an atom. This is their contact before any new phase has grown."]}, "run_times": ["search of a film's placings with PET-MAD (160 atoms): 104 s on 16 vCPUs (AMD EPYC).", "r²SCAN+rVV10 relaxation of a slab, 5 runs (80 to 160 atoms): 57 to 907 s each on 16 vCPUs (Intel Xeon).", "r²SCAN+rVV10 levels of a slab (160 atoms): 74 s on 16 vCPUs (Intel Xeon)."]}